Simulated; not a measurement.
{"formula": "NpSe2Br2", "space_group": "C2/m", "property": "Mössbauer parameters", "of": {"nucleus": "237Np"}, "method": {"name": "r²SCAN+rVV10", "program": "dft", "known_error": "In our tests its isomer shifts missed 6 measured ones by 6 mm/s on average, of a range of 92."}, "notes": ["The parameters are for atoms at rest. They are calculated with harder PAW data than usual. Velocities are for the γ ray of 59.54 keV. The coupling is eQVzz, for the ground level's tabulated quadrupole moment Q of +3886 mb (Stone, IAEA, INDC(NDS)-0833, 2021).", "The isomer shift is against NpAl₂, from the density at the nucleus by a straight line that is fitted to the measured shifts of 6 sites. So few sites, of which only one is in a metal, make the known error itself unsure. The one of Np(VI) was missed by 16 mm/s when it was left out of the fit. We haven't compared this nucleus's calculated couplings with measured ones.", "Spin–orbit coupling is left out, which can move the gradients at and beside Np. In our tests it moved some heavy elements' by next to nothing, and Bi's in Bi₂Se₃ by over half.", "The gradients are those of the magnetic state, whose order, uneven filling of the orbitals or slight distortion can give a site a gradient or an asymmetry that the structure's symmetry forbids.", "The remaining notes are on the crystal's structure and ground state.", "A partly filled 5f shell has several states in r²SCAN, and a calculation can end in one that is up to 0.1 eV per atom above the lowest, with another gap and another ranking of the magnetic orders.", "The ground state's moments on neptunium are the spins alone, without the orbital moments that spin–orbit coupling brings. The real moments on neptunium, and their order, may be quite different, or they may vanish.", "r²SCAN puts the filled 5f levels of neptunium too high and the empty ones too low, so the real gap may be much wider than r²SCAN's, as it was by 1.5 to 2 eV in our tests of three dioxides.", "r²SCAN+rVV10 can choose the wrong magnetic order, or give one to a crystal that really has none."], "caution": "The crystal's structure or ground state is in some doubt; see the notes after the results.", "structure": {"cell": {"a": 7.013, "b": 13.457, "c": 7.066, "beta": 112.85}, "sites": [["Np", "4g", 0, 0.1462, 0], ["Se", "4i", 0.1321, 0, 0.332], ["Se", "4i", 0.3347, 0, 0.1395], ["Br", "8j", 0.2676, 0.2977, 0.2492]], "relaxed_in": "r²SCAN+rVV10", "starting_structure": "a calculated one from the Alexandria database"}, "values": {"sites": {"Np": {"isomer_shift_mm_per_s": 10, "quadrupole_coupling_mm_per_s": null}}}, "ground_state": {"method": "r²SCAN+rVV10", "program": "dft", "energy_above_hull_meV_per_atom": 49, "magnetic_order": "antiferromagnetic"}, "notes_on_the_results": {"notes": ["At Np the calculation gives a quadrupole coupling eQVzz of +17.81 mm/s, from Vzz = +9.10 at 38° to its shortest bond (to Br) and η = 0.74, with Vzz in 10²¹ V/m².", "No quadrupole coupling is given as a value, since the f shell may be partly filled, and this calculation can't be relied on for which of its orbitals are filled.", "No hyperfine field is given, since at Np it usually comes mostly from the 5f electrons' orbital moment, which needs spin–orbit coupling.", "The remaining notes are on the crystal's structure and ground state.", "The crystal's relaxation moved far from the starting structure.", "In its magnetic order, a distortion shifts atoms by up to 0.04 Å, which is averaged out in the structure that is given."]}, "run_times": {"this_property": ["r²SCAN+rVV10 single point with electric field gradients (20 atoms, 84 k-points, spin-polarised, 800 eV cutoff): 44 min on 16 vCPUs (Intel Xeon)."]}}